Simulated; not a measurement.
{"formula": "Sn3SbTe2", "space_group": "Immm", "property": "optical response and colour of a metal", "method": {"name": "r²SCAN+rVV10", "program": "dft", "known_error": "In our tests on 21 metals, its reflectance near 633 nm missed the measured one by 4 percentage points in the median, but by 19 to 28 in copper, TiN and AuAl₂, and in an earlier test by 38 in VN."}, "notes": ["The spectrum is that of independent particles, without local fields or spin–orbit coupling. The free electrons' damping isn't calculated, but taken as 0.1 eV. The transitions between bands are smeared by 0.1 eV, and their lifetimes, which would smooth peaks and dips, are left out.", "A reflectance is a flat surface's at normal incidence, and the colour is that of its mirror reflection in daylight. They and ε are means over polarisations. The film is free-standing and has that mean ε, and the sunlight is AM1.5G. The sphere is far smaller than the wavelength, and a value for a range is a mean over photon energy.", "The lowest plasmon is taken as the first energy at which ε₁ rises through zero with an ε₂ under 2, or under 5 if that zero is sharp. The strongest peak of energy loss can lie far higher. Over 8 eV ε₁ often grazes zero, so the plasmon can be many eV wide, and another zero could have counted. Its energy hasn't been tested against measurement."], "values": {"unscreened_plasma_energy_of_free_electrons_eV": 5.15, "least_unscreened_plasma_energy_over_polarisations_eV": 4.46, "polarisation_of_plasmon_and_onset": "along b", "lowest_plasmon_eV": 14.92, "interband_onset_eV": null, "reflectance_percent": {"450 nm": 77, "550 nm": 73, "633 nm": 75, "650 nm": 75}, "permittivity_at_633_nm": {"ε1": -23, "ε2": 35}, "interband_ε2": {"0.5 eV": 39, "0.75 eV": 16, "1 eV": 22, "1.25 eV": 57, "1.5 eV": 82, "2 eV": 33, "3 eV": 11, "5 eV": 2.5}, "plasmonic_quality_−ε1/ε2_at_633_nm": 0.65, "colour_CIELAB": {"L*": 89, "a*": 1, "b*": -2, "C*": 3}, "sunlight_absorbed_by_an_opaque_piece_percent": 28, "daylight_through_a_10_nm_film_percent": 11, "width_of_hyperbolic_range_eV": 0.13, "absorption_of_a_small_sphere_in_water_um2_per_um3": {"400 to 700 nm": 7.9, "700 to 1350 nm": 2.2}, "mean_interband_ε2_from_800_to_2500_nm": 41}, "structure": {"cell": {"a": 4.409, "b": 6.19, "c": 13.308}, "sites": [["Sn", "2a", 0, 0, 0], ["Sn", "4i", 0, 0, 0.3424], ["Sb", "2d", 0.5, 0, 0.5], ["Te", "4j", 0.5, 0, 0.1672]], "relaxed_in": "r²SCAN+rVV10", "starting_structure": "a calculated one from the Alexandria database"}, "ground_state": {"method": "r²SCAN+rVV10", "program": "dft", "energy_above_hull_meV_per_atom": 23, "magnetic_order": "none"}, "notes_on_the_results": {"notes": ["The free electrons' plasma energy is 5.15 eV (4.5 along a, 6.3 along b and 4.5 along c). The plasmon is given for light polarised along b, where the crystal conducts best. That polarisation's ε₁ first rises through zero at 1.06 eV, but with an ε₂ of 25 that is too damped to count as a plasmon. The lowest zero that is sharp, or has little loss, is the plasmon at 14.92 eV.", "Up to 8 eV, the mean ε₂ of the transitions between bands has local peaks of 85 at 1.4 eV and 5.7 at 6.4 eV. For light polarised along b, the ε₂ of the transitions between bands is already over 1 at 0.3 eV, the lowest energy that is looked at, so no onset is given. A clear window, in which it stays under 1 just above the plasmon, is looked for only where the plasmon lies under 5 eV.", "At 633 nm, depending on the polarisation, it reflects 73% along a, 75% along b and 76% along c, a contrast of 2 points by the unrounded values.", "Between 0.5 and 5 eV, a small sphere of it in water absorbs with its most prominent peak at 4.76 eV, where its cross-section for each volume is 221 μm² per μm³ and ε is −3.4 + 2.3i for the polarisation that absorbs most. The sphere's plasmon needs ε₁ near −3.5 and a small ε₂.", "From 0.79 eV to 0.92 eV the crystal is hyperbolic: ε₁ is negative for one polarisation and positive for another, and in both larger in size than ε₂. The loss matters least at 0.84 eV, where ε is 17 + 14i along a, −37 + 23i along b and 25 + 15i along c. Its lower end is set by the positive ε₁, and just beyond it ε is 15 + 16i along c. Its upper end is set by the negative ε₁, and just beyond it ε is −19 + 19i along b."]}, "run_times": {"this_property": ["r²SCAN+rVV10 single point with independent-particle optics (6 atoms, 320 k-points, 160-point k-mesh for the optics, 95 bands, k·p interpolation between the k-points): 2.1 min on 4 vCPUs (Intel Xeon)."]}}